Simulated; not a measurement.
{"series": "Reduction of Mo(VI) with n × chloride, at a net charge of 0, to Mo(V), with no proton", "what_changes": "the number of ligands, n", "about": "These values are gathered from the members' own records, and the series may have further members that aren't given here. A pair of members is compared in the methods that have both. The methods disagree on it if two put it in opposite orders, each by more than any stated margin, and it's otherwise too close to tell if one is within that margin. Signs are counted likewise. A percentage is null where the mean size is within the margin. Agreement between methods doesn't show that they're right.", "quantities": [{"quantity": "standard potential against the hydrogen electrode, in V, with 12 outer waters", "methods_and_checks": ["Single points in def2-TZVPD and SMD water, with any CCSD(T) in a local approximation (DLPNO) and near its basis limit, on B3LYP-D4's structures and vibrations of the lowest forms that a learned potential proposed, at 25 °C. Any CCSD(T) has ωB97M-V's outer waters. All methods share their arrangements, which scatter by about 6 kJ/mol a solute, so small differences between members may be chance. Against 76 potentials that were measured, or follow from measured constants, ωB97M-V's values with 12 outer waters were 0.20 V off on average (34% of their mean size), with a mean error of +0.12. The other methods' average misses were: PBE0-D3(BJ) 0.19, r²SCAN-D4 0.31, CCSD(T) 0.08 (on 12). Between like-charged cases that differ only in the ion or the ligand, the 104 changes were off by 35% of their measured mean size, and 96% of the 83 of 0.2 V or more had the right sign. Within one oxidation state, the 46 changes were off by 14% of their measured mean size, and 100% of the 35 of 0.2 V or more had the right sign. The check of ωB97M-V, whose marks were 0.3 V, 50% and 85%, was passed."], "members": [{"member": "n = 1", "note": "[MoO₂Cl(OH)(H₂O)₂] + e⁻ ⇌ [MoOCl(OH)₃(H₂O)]⁻.", "ωB97M-V": 0.12, "PBE0-D3(BJ)": 0.01, "r²SCAN-D4": -0.31}, {"member": "n = 2", "note": "[MoO₂Cl₂(H₂O)₂] + e⁻ ⇌ [MoOCl₂(OH)₂(H₂O)]⁻.", "ωB97M-V": 0.44, "PBE0-D3(BJ)": 0.37, "r²SCAN-D4": 0.11}], "agreement": {"margin": 0.05, "all methods": {"on_each_member's_sign": {"agree": 1, "disagree": 1}, "on_each_pair's_order": {"agree": 1, "disagree": 0}}, "PBE0-D3(BJ) against ωB97M-V": {"on_each_member's_sign": {"agree": 1, "disagree": 0, "too_close_to_tell": 1}, "on_each_pair's_order": {"agree": 1, "disagree": 0}, "mean_difference": -0.09, "mean_absolute_difference_as_percent_of_the_mean_size": 32.1, "mean_absolute_difference_in_changes_between_members_as_percent_of_their_mean_size": 12.5}, "r²SCAN-D4 against ωB97M-V": {"on_each_member's_sign": {"agree": 1, "disagree": 1}, "on_each_pair's_order": {"agree": 1, "disagree": 0}, "mean_difference": -0.38, "mean_absolute_difference_as_percent_of_the_mean_size": 135.7, "mean_absolute_difference_in_changes_between_members_as_percent_of_their_mean_size": 31.2}}}, {"quantity": "standard potential against the hydrogen electrode, in V, with no outer waters", "methods_and_checks": ["Single points in def2-TZVPD and SMD water, with any CCSD(T) in a local approximation (DLPNO) and near its basis limit, on B3LYP-D4's structures and vibrations of the lowest forms that a learned potential proposed, at 25 °C. Each species' form was chosen by ωB97M-V, allowing for outer waters, and so needn't be its lowest without them, or in another method. Against 76 potentials that were measured, or follow from measured constants, ωB97M-V's values with no outer waters were 0.47 V off on average (83% of their mean size), with a mean error of +0.43. The other methods' average misses were: PBE0-D3(BJ) 0.36, r²SCAN-D4 0.27, LC-ωPBE-D3(BJ) 0.44, CCSD(T) 0.29 (on 12). Between like-charged cases that differ only in the ion or the ligand, the 104 changes were off by 29% of their measured mean size, and 99% of the 83 of 0.2 V or more had the right sign. Within one oxidation state, the 46 changes were off by 18% of their measured mean size, and 100% of the 35 of 0.2 V or more had the right sign. The check of ωB97M-V, whose marks were 0.3 V, 50% and 85%, was missed."], "members": [{"member": "n = 1", "note": "[MoO₂Cl(OH)(H₂O)₂] + e⁻ ⇌ [MoOCl(OH)₃(H₂O)]⁻.", "ωB97M-V": 0.32, "PBE0-D3(BJ)": 0.05, "r²SCAN-D4": -0.23, "LC-ωPBE-D3(BJ)": 0.24}, {"member": "n = 2", "note": "[MoO₂Cl₂(H₂O)₂] + e⁻ ⇌ [MoOCl₂(OH)₂(H₂O)]⁻.", "ωB97M-V": 0.59, "PBE0-D3(BJ)": 0.32, "r²SCAN-D4": 0.08, "LC-ωPBE-D3(BJ)": 0.51}], "agreement": {"margin": 0.05, "all methods": {"on_each_member's_sign": {"agree": 1, "disagree": 1}, "on_each_pair's_order": {"agree": 1, "disagree": 0}}, "PBE0-D3(BJ) against ωB97M-V": {"on_each_member's_sign": {"agree": 1, "disagree": 0, "too_close_to_tell": 1}, "on_each_pair's_order": {"agree": 1, "disagree": 0}, "mean_difference": -0.27, "mean_absolute_difference_as_percent_of_the_mean_size": 59.3, "mean_absolute_difference_in_changes_between_members_as_percent_of_their_mean_size": 0.0}, "r²SCAN-D4 against ωB97M-V": {"on_each_member's_sign": {"agree": 1, "disagree": 1}, "on_each_pair's_order": {"agree": 1, "disagree": 0}, "mean_difference": -0.53, "mean_absolute_difference_as_percent_of_the_mean_size": 116.5, "mean_absolute_difference_in_changes_between_members_as_percent_of_their_mean_size": 14.8}, "LC-ωPBE-D3(BJ) against ωB97M-V": {"on_each_member's_sign": {"agree": 2, "disagree": 0}, "on_each_pair's_order": {"agree": 1, "disagree": 0}, "mean_difference": -0.08, "mean_absolute_difference_as_percent_of_the_mean_size": 17.6, "mean_absolute_difference_in_changes_between_members_as_percent_of_their_mean_size": 0.0}}}]}